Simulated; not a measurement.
{"series": "Ions by the loss of H from MH(PF3), in the gas", "what_changes": "the central atom, M", "about": "These values are gathered from the members' own records, and the series may have further members that aren't given here. A pair of members is compared in the methods that have both. The methods disagree on it if two put it in opposite orders, each by more than any stated margin, and it's otherwise too close to tell if one is within that margin. Signs are counted likewise. A percentage is null where the mean size is within the margin. Agreement between methods doesn't show that they're right.", "quantities": [{"quantity": "the threshold at 0 K of dissociative attachment, with the electron on what is lost, in eV", "methods_and_checks": ["A threshold is the least energy that an electron has to bring for the parts at rest, with no barrier or resonance calculated, and a negative one means that the step gives out energy. Single points in PySCF, in a triple-zeta basis with diffuse functions (quadruple zeta for CCSD(T)), on ωB97X-D3(BJ) structures, with a shared spin–orbit shift and, unless the value is vertical, zero-point energy. A member may never have been made. Each ion has the lowest form that any start reached. Other isomers weren't searched for, and may lie lower. Thresholds of attachment aren't checked against measurements."], "members": [{"member": "e⁻ + RuH(PF3) → Ru(PF3) + H⁻", "ωB97M-V": 2.05, "PBE0-D3(BJ)": 2.15, "r²SCAN-D4": 2.18, "B2GP-PLYP-D3(BJ)": 2.26, "CCSD(T)": 2.2}, {"member": "e⁻ + RhH(PF3) → Rh(PF3) + H⁻", "ωB97M-V": 1.87, "PBE0-D3(BJ)": 2.08, "r²SCAN-D4": 2.2, "B2GP-PLYP-D3(BJ)": 2.21, "CCSD(T)": 2.17}, {"member": "e⁻ + IrH(PF3) → Ir(PF3) + H⁻", "ωB97M-V": 1.88, "PBE0-D3(BJ)": 2.11, "r²SCAN-D4": 2.13, "B2GP-PLYP-D3(BJ)": 2.2, "CCSD(T)": 2.11}], "agreement": {"margin": 0.05, "all methods": {"on_each_member's_sign": {"agree": 3, "disagree": 0}, "on_each_pair's_order": {"agree": 0, "disagree": 0, "too_close_to_tell": 3}}, "PBE0-D3(BJ) against ωB97M-V": {"on_each_member's_sign": {"agree": 3, "disagree": 0}, "on_each_pair's_order": {"agree": 1, "disagree": 0, "too_close_to_tell": 2}, "mean_difference": 0.18, "mean_absolute_difference_as_percent_of_the_mean_size": 9.3, "mean_absolute_difference_in_changes_between_members_as_percent_of_their_mean_size": 72.2}, "r²SCAN-D4 against ωB97M-V": {"on_each_member's_sign": {"agree": 3, "disagree": 0}, "on_each_pair's_order": {"agree": 0, "disagree": 0, "too_close_to_tell": 3}, "mean_difference": 0.237, "mean_absolute_difference_as_percent_of_the_mean_size": 12.2, "mean_absolute_difference_in_changes_between_members_as_percent_of_their_mean_size": 111.1}, "B2GP-PLYP-D3(BJ) against ωB97M-V": {"on_each_member's_sign": {"agree": 3, "disagree": 0}, "on_each_pair's_order": {"agree": 1, "disagree": 0, "too_close_to_tell": 2}, "mean_difference": 0.29, "mean_absolute_difference_as_percent_of_the_mean_size": 15.0, "mean_absolute_difference_in_changes_between_members_as_percent_of_their_mean_size": 72.2}, "CCSD(T) against ωB97M-V": {"on_each_member's_sign": {"agree": 3, "disagree": 0}, "on_each_pair's_order": {"agree": 1, "disagree": 0, "too_close_to_tell": 2}, "mean_difference": 0.227, "mean_absolute_difference_as_percent_of_the_mean_size": 11.7, "mean_absolute_difference_in_changes_between_members_as_percent_of_their_mean_size": 83.3}}}, {"quantity": "the threshold at 0 K of dissociative ionisation, in eV", "methods_and_checks": ["A threshold is the least energy that an electron has to bring for the parts at rest, with no barrier or resonance calculated, and a negative one means that the step gives out energy. Single points in PySCF, in a triple-zeta basis with diffuse functions (quadruple zeta for CCSD(T)), on ωB97X-D3(BJ) structures, with a shared spin–orbit shift and, unless the value is vertical, zero-point energy. A member may never have been made. Each ion has the lowest form that any start reached. Other isomers weren't searched for, and may lie lower. The check that follows covers only the members that are marked as within it. On 16 measured thresholds of dissociative ionisation (of halomethanes, three hydrides and three carbonyls), ωB97M-V is off by a mean of 0.25 eV (2.1%), which passes the limit of 3% that was set beforehand, as do its trends."], "members": [{"member": "e⁻ + RhH(PF3) → Rh(PF3)⁺ + H + 2 e⁻", "note": "ωB97M-V is 0.35 eV from CCSD(T) for this value, so the main value is unsure.", "ωB97M-V": 10.39, "PBE0-D3(BJ)": 10.38, "r²SCAN-D4": 10.65, "B2GP-PLYP-D3(BJ)": 10.66, "CCSD(T)": 10.74}, {"member": "e⁻ + IrH(PF3) → Ir(PF3)⁺ + H + 2 e⁻", "note": "ωB97M-V is 0.38 eV from CCSD(T) for this value, so the main value is unsure. The spin–orbit shift, which is only rough for a transition metal's ions, is 0.33 eV for this value.", "ωB97M-V": 10.84, "PBE0-D3(BJ)": 10.92, "r²SCAN-D4": 11.12, "B2GP-PLYP-D3(BJ)": 11.15, "CCSD(T)": 11.23}], "agreement": {"margin": 0.05, "all methods": {"on_each_member's_sign": {"agree": 2, "disagree": 0}, "on_each_pair's_order": {"agree": 1, "disagree": 0}}, "PBE0-D3(BJ) against ωB97M-V": {"on_each_member's_sign": {"agree": 2, "disagree": 0}, "on_each_pair's_order": {"agree": 1, "disagree": 0}, "mean_difference": 0.035, "mean_absolute_difference_as_percent_of_the_mean_size": 0.4, "mean_absolute_difference_in_changes_between_members_as_percent_of_their_mean_size": 20.0}, "r²SCAN-D4 against ωB97M-V": {"on_each_member's_sign": {"agree": 2, "disagree": 0}, "on_each_pair's_order": {"agree": 1, "disagree": 0}, "mean_difference": 0.27, "mean_absolute_difference_as_percent_of_the_mean_size": 2.5, "mean_absolute_difference_in_changes_between_members_as_percent_of_their_mean_size": 4.4}, "B2GP-PLYP-D3(BJ) against ωB97M-V": {"on_each_member's_sign": {"agree": 2, "disagree": 0}, "on_each_pair's_order": {"agree": 1, "disagree": 0}, "mean_difference": 0.29, "mean_absolute_difference_as_percent_of_the_mean_size": 2.7, "mean_absolute_difference_in_changes_between_members_as_percent_of_their_mean_size": 8.9}, "CCSD(T) against ωB97M-V": {"on_each_member's_sign": {"agree": 2, "disagree": 0}, "on_each_pair's_order": {"agree": 1, "disagree": 0}, "mean_difference": 0.37, "mean_absolute_difference_as_percent_of_the_mean_size": 3.5, "mean_absolute_difference_in_changes_between_members_as_percent_of_their_mean_size": 8.9}}}, {"quantity": "the threshold at 0 K of dissociative attachment, with the electron on what remains, in eV", "methods_and_checks": ["A threshold is the least energy that an electron has to bring for the parts at rest, with no barrier or resonance calculated, and a negative one means that the step gives out energy. Single points in PySCF, in a triple-zeta basis with diffuse functions (quadruple zeta for CCSD(T)), on ωB97X-D3(BJ) structures, with a shared spin–orbit shift and, unless the value is vertical, zero-point energy. A member may never have been made. Each ion has the lowest form that any start reached. Other isomers weren't searched for, and may lie lower. Thresholds of attachment aren't checked against measurements."], "members": [{"member": "e⁻ + RhH(PF3) → Rh(PF3)⁻ + H", "ωB97M-V": 1.52, "PBE0-D3(BJ)": 1.38, "r²SCAN-D4": 1.4, "B2GP-PLYP-D3(BJ)": 1.03, "CCSD(T)": 1.33}, {"member": "e⁻ + IrH(PF3) → Ir(PF3)⁻ + H", "note": "The triplet of Ir(PF3)⁻ lies too close to its singlet to be sure of its spin.", "ωB97M-V": 1.71, "PBE0-D3(BJ)": 1.54, "r²SCAN-D4": 1.57, "B2GP-PLYP-D3(BJ)": 1.27, "CCSD(T)": 1.41}], "agreement": {"margin": 0.05, "all methods": {"on_each_member's_sign": {"agree": 2, "disagree": 0}, "on_each_pair's_order": {"agree": 1, "disagree": 0}}, "PBE0-D3(BJ) against ωB97M-V": {"on_each_member's_sign": {"agree": 2, "disagree": 0}, "on_each_pair's_order": {"agree": 1, "disagree": 0}, "mean_difference": -0.155, "mean_absolute_difference_as_percent_of_the_mean_size": 9.6, "mean_absolute_difference_in_changes_between_members_as_percent_of_their_mean_size": 15.8}, "r²SCAN-D4 against ωB97M-V": {"on_each_member's_sign": {"agree": 2, "disagree": 0}, "on_each_pair's_order": {"agree": 1, "disagree": 0}, "mean_difference": -0.13, "mean_absolute_difference_as_percent_of_the_mean_size": 8.0, "mean_absolute_difference_in_changes_between_members_as_percent_of_their_mean_size": 10.5}, "B2GP-PLYP-D3(BJ) against ωB97M-V": {"on_each_member's_sign": {"agree": 2, "disagree": 0}, "on_each_pair's_order": {"agree": 1, "disagree": 0}, "mean_difference": -0.465, "mean_absolute_difference_as_percent_of_the_mean_size": 28.8, "mean_absolute_difference_in_changes_between_members_as_percent_of_their_mean_size": 26.3}, "CCSD(T) against ωB97M-V": {"on_each_member's_sign": {"agree": 2, "disagree": 0}, "on_each_pair's_order": {"agree": 1, "disagree": 0}, "mean_difference": -0.245, "mean_absolute_difference_as_percent_of_the_mean_size": 15.2, "mean_absolute_difference_in_changes_between_members_as_percent_of_their_mean_size": 57.9}}}]}